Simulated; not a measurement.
{"formula": "Y5Mg4Zn", "space_group": "P4/mmm", "property": "relaxed structure and formation energy", "method": {"name": "r²SCAN", "program": "dft", "known_error": "On alloys and other crystals with few anions or none in our tests, it missed measured formation enthalpies by 0.05 eV per atom and volumes by 1.5% on average. Its competing phases and elements may have used one too. Put on one zero, their energies agreed within 0.13 meV per atom in nine of ten, but about one magnetic run in fifty ended in another state."}, "notes": ["A learned potential took the relaxation's first steps, and DFT finished it. No distortion of lower symmetry was looked for, except any that an order of spins or orbitals brings, so the crystal may be unstable against one.", "The hull is built from a list of measured and predicted phases of these elements, in the same method. Most of those were relaxed by a learned potential and then loosely by DFT, which in a few left the potential's cell as it was.", "In our tests the cohesive energies of 22 transition metals missed by 0.4 eV per atom on average, and a compound carries its elements' errors in proportion.", "The states at the Fermi level are averaged over about 0.1 eV.", "A label such as Y1 counts that element's sites, in the structure's order.", "The formation energy is relative to hcp Y (ferromagnetic in r²SCAN, unlike the real metal; the moments lower that metal by about 40 meV per Y atom), hcp Mg and hcp Zn.", "Our list of phases has no other structure of this formula, so none was compared."], "caution": "Some of these results are doubtful; see the notes after them.", "values": {"formation_energy_eV_per_atom": -0.162, "energy_above_hull_meV_per_atom": 5, "cohesive_energy_eV_per_atom": 3.05, "band_gap_eV": 0.0, "states_at_fermi_level_per_eV_per_atom": 0.85, "unenhanced_sommerfeld_coefficient_mJ_per_K2_per_mol_of_atoms": 2.01, "density_g_per_cm3": 3.78, "volume_Å3_per_atom": 26.65, "magnetic_order": "ferromagnetic", "kind_of_order_is_decided_in_this_method": false, "net_moment_μB_per_formula_unit": 0.51, "dimensions_of_bonding": 3, "is_polar": false, "nearest_neighbours_Å": {"Y–Zn": 3.13, "Y–Mg": 3.28}, "neighbours": {"Y1": "8 Mg at 3.30 Å and 4 Y at 3.72 Å", "Y2": "8 Mg (4 at 3.28 and 4 at 3.29 Å) and 4 Y at 3.72 Å", "Y3": "4 Zn at 3.13 Å, 4 Mg at 3.32 Å and 5 Y (1 at 3.37 and 4 at 3.72 Å)", "Mg1": "8 Y (4 at 3.29 and 4 at 3.30 Å)", "Mg2": "8 Y (4 at 3.28 and 4 at 3.32 Å)", "Zn": "8 Y at 3.13 Å [cube]"}, "shortest_distances_of_other_pairs_Å": {"Mg–Zn": 3.7, "Mg–Mg": 3.72, "Zn–Zn": 3.72}, "lowest_mixture_of_other_formulas": [{"formula": "YMg", "space_group": "Pm-3m", "share_of_atoms": 0.7, "formation_energy_eV_per_atom": -0.112, "structure_is_from": "the Materials Project"}, {"formula": "Y2Zn", "space_group": "Pnma", "share_of_atoms": 0.15, "formation_energy_eV_per_atom": -0.273, "structure_is_from": "OQMD"}, {"formula": "YMgZn", "space_group": "P-62m", "share_of_atoms": 0.15, "formation_energy_eV_per_atom": -0.317, "structure_is_from": "the Materials Project"}], "energy_above_that_mixture_meV_per_atom": 5}, "structure": {"cell": {"a": 3.724, "c": 19.22}, "sites": [["Y", "1a", 0, 0, 0], ["Y", "2g", 0, 0, 0.2061], ["Y", "2g", 0, 0, 0.4124], ["Mg", "2h", 0.5, 0.5, 0.1031], ["Mg", "2h", 0.5, 0.5, 0.3075], ["Zn", "1d", 0.5, 0.5, 0.5]], "relaxed_in": "r²SCAN", "before_relaxation": {"source": "a calculated one from the Alexandria database", "space_group": "P4/mmm", "cell": {"a": 3.719, "c": 19.179}, "sites": [["Y", "1a", 0, 0, 0], ["Y", "2g", 0, 0, 0.2047], ["Y", "2g", 0, 0, 0.4111], ["Mg", "2h", 0.5, 0.5, 0.1023], ["Mg", "2h", 0.5, 0.5, 0.3065], ["Zn", "1d", 0.5, 0.5, 0.5]]}}, "notes_on_the_results": {"notes": ["The relaxed crystal is itself among the listed phases, one from Alexandria.", "The magnetic order is undecided, since a rougher run with opposed spins, which are slight within the atomic spheres, ended near or below parallel spins and wasn't followed up. DFT often gives a metal weak moments that the real one lacks, so this one's may not be real."]}, "run_times": {"relaxation_and_ground_state": ["The learned potential PET-MAD, first guess at the structure, which DFT may not use (10 atoms): 12 s on 4 vCPUs (Intel Xeon).", "r²SCAN single point, 8 runs (10 atoms): from 11 s (128 k-points, light settings) to 92 s (128 k-points, spin-polarised, light settings) on 4 vCPUs (AMD EPYC), summing to 4.2 min.", "r²SCAN single point, 5 runs (spin-polarised): from 23 s (10 atoms, 507 k-points) to 65 s (20 atoms, 98 k-points, light settings) on 16 vCPUs (AMD EPYC), summing to 2.8 min.", "r²SCAN relaxation (10 atoms, 144 k-points, spin-polarised, 4 steps): 27 s on 16 vCPUs (AMD EPYC).", "r²SCAN single point with band energies (10 atoms, 507 k-points, bands at 100 k-points, spin-polarised): 47 s on 16 vCPUs (AMD EPYC).", "Together these used 82 vCPU-minutes."]}}